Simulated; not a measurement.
{"formula": "AlPO4", "space_group": "P2_1", "property": "large polarons", "method": {"name": "r²SCAN, by Fröhlich's model and Feynman's solution of it, from the band masses, the Born charges and the vibrations at Γ", "program": "dft", "known_error": "In our tests on six simple semiconductors and halides, the electrons' coupling lay within 20% of the value that follows from measurements in five (listed by Devreese, arXiv:cond-mat/0004497) and was half of it in CuCl (whose measured phonon we took from memory), and holes, edges of d or f bands and compounds of Pb, Bi or Po weren't tested."}, "notes": ["Masses are in electron masses, at the polar phonons' energy from each band edge, and α is the Fröhlich coupling. The model leaves out short-range forces, which can trap a carrier whatever its α.", "Here k is in the reciprocal vectors of the cell that is given.", "The remaining notes are on the crystal's structure and ground state.", "A real form can lie above another if it is made at high pressure or temperature. DFT can also misrank two forms, as r²SCAN puts rutile above anatase, and hcp Co above bcc.", "The gap in r²SCAN is typically 20 to 30% too narrow, by our tests."], "caution": "Some of these results are doubtful; see the notes after them.", "structure": {"cell": {"a": 4.982, "b": 8.299, "c": 5.09, "beta": 119.03}, "sites": [["Al", "2a", 0.0743, 0, 0.3319], ["P", "2a", 0.2536, 0.6258, 0.3234], ["O", "2a", 0.0687, 0.5162, 0.418], ["O", "2a", 0.1501, 0.7994, 0.308], ["O", "2a", 0.203, 0.5718, 1.0158], ["O", "2a", 0.4049, 0.1149, 0.4502]], "relaxed_in": "r²SCAN", "starting_structure": "a calculated one from the Materials Project"}, "values": {"electron_frohlich_coupling": 2.13, "electron_polaron_binding_meV": 192, "electron_polaron_mass_m_e": 0.86, "hole_frohlich_coupling": 6.17, "hole_polaron_binding_meV": null, "hole_polaron_mass_m_e": null, "mean_longitudinal_polar_phonon_meV": 88}, "ground_state": {"method": "r²SCAN", "program": "dft", "energy_above_hull_meV_per_atom": 10, "magnetic_order": "none"}, "notes_on_the_results": {"notes": ["ε∞ is 2.10 and ε₀ is 3.80, and 1/ε∞ − 1/ε₀, as a mean over directions, is 0.214. The longitudinal polar modes that screen most lie between 55 and 158 meV.", "Electrons, at Γ: the conductivity mass is 0.57, and α uses ⟨√m⟩² = 0.57. Summed over the polar modes, α is 2.13, and with a mean phonon of 88 meV the length √(ħ/2mω) is 8.8 Å. The polaron is bound by 192 meV, and its mass is 0.86.", "Holes, at the zone-boundary point k = (0, 0, 0.5): the conductivity mass is 3.2, and α uses ⟨√m⟩² = 4.7. Summed over the polar modes, α is 6.17, and with a mean phonon of 87 meV the length √(ħ/2mω) is 3.1 Å. The polaron is bound by 601 meV, and its mass is 170. With the band's anisotropy, the coupling is taken to add to the polaron's mass as α = 8.70 would in a round band. By direction and band, the masses run from about 1.5 to 74 or more, so one mass stands for them only roughly. The polaron's binding and mass count as no value, since so strongly coupled a carrier may well trap itself and hop, which a large polaron's model doesn't describe. Another valley at the zone-boundary point k = (0.5, 0, −0.5), 0.12 eV further from the gap, is left out.", "The remaining notes are on the crystal's structure and ground state.", "The crystal lies 10 meV per atom above another structure of this formula, a measured one (COD 9010367) in space group P3_121."]}, "run_times": {"this_property": ["r²SCAN DFPT Γ-point phonons, permittivity and Born charges with their ground state (12 atoms, 48 k-points, further k-points of its own for the field's response): 69 s on 16 vCPUs (Intel Xeon).", "r²SCAN single point with band energies, 2 runs (12 atoms, 48 k-points, bands at 105 k-points): 5 to 17 s each on 16 vCPUs.", "r²SCAN single point with band energies, 3 runs (12 atoms, 48 k-points): from 12 s (bands at 5 k-points) to 16 s (bands at 16 k-points) on 4 vCPUs (Intel Xeon), summing to 41 s.", "Together these used 27 vCPU-minutes."]}}